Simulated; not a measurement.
{"material": "amorphous SiO₂/largely crystalline HfO₂ with an oxide layer of 50% Nb and 50% P", "family": "dipole layers between amorphous silica and largely crystalline hafnia", "design": {"dopant": "P", "codopant": "Nb", "share": 50}, "added_cations_1e14_per_cm2": {"Nb": 3.63, "P": 3.63}, "method": "Learned potentials made this structure. NEP89 quenched the two films, and PET-MAD relaxed them, and then, with every mass set to 25 u, melted the middle of the stack at 5000 K, held it at 3200 K for 4.5 ps, cooled it to 1400 K in 9 ps and then to 100 K, and relaxed it. r²SCAN at 500 eV (PAW, Γ point, dipole correction) then relaxed it for up to 12 steps, towards 0.12 eV/Å. Atoms tagged 0 stayed where the potentials put them, and those tagged 2 moved as one body. The undoped stacks' and crystalline oxides' values were calculated beforehand in the DFT code, with the same PAW files. A threshold shift is the vacuum step of a blank, which is the same stack with a layer of HfO₂, less this stack's. In trials with P alone, no chain of bonds joined the silica to the hafnia in 3 of 16 cells. The shift of such a cell is that of two separate faces with the oxide between them, and not of a bonded gate stack.", "check_against_measurements": "This method missed its check: for six elements, differences between mean shifts were 0.32 V off, where 0.25 was allowed and predicting no change gives 0.44. That supports a large change's direction, and not its size. The other quantities are unchecked. No measured shift was compared for Nb. No measured shift was compared for P.", "limits": "There is no silicon channel, gate metal or fixed charge, and the layer was put at the interface by hand. The potentials have no explicit long-range electrostatics. PET-MAD's energies favour large dipoles more than r²SCAN's do, so it probably exaggerates differences between layers. The slab's free faces can set its gap. The melt's height is fixed by an assumed volume for each oxide, which the added thickness mostly repeats.", "note": "This is one small glass. Its step scatters from glass to glass by 0.6 to 1.2 V, depending on the layer, so only the mean of many is a prediction. A state's shares are as the DFT code divides it among the atoms, and another division would give other shares.", "zero_of_the_shifts": "The blank only adds HfO₂ to HfO₂, which should shift nothing, yet its vacuum step lies 0.26 ± 0.05 V from that of the stack with no layer, for an unknown cause. So the zero of these shifts is unsure by about that much, and those from the blank were mostly more negative than the measured ones.", "threshold_shift_of_all_cells_V": {"mean": -0.368, "standard_error": 0.099, "cells": 125, "mean_from_the_stack_with_no_layer": -0.098}, "r2SCAN": {"vacuum_step_hafnia_less_silica_eV": 0.467, "slab_gap_eV": 2.347, "highest_filled_state_shares": {"Si": 0.0, "O": 0.96, "Hf": 0.04, "Nb": 0.0, "P": 0.0}, "lowest_empty_state_shares": {"Si": 0.03, "O": 0.32, "Hf": 0.0, "Nb": 0.64, "P": 0.0}, "threshold_shift_V": -2.083, "largest_force_left_eV_per_angstrom": 0.085, "dopants": {"Nb": {"effective_coordination_number": 4.36, "oxygen_bond_angstrom": 1.89, "share_of_its_oxygens_on_Si": 0.35, "share_of_its_oxygens_on_Hf": 0.47}, "P": {"effective_coordination_number": 3.93, "oxygen_bond_angstrom": 1.536, "share_of_its_oxygens_on_Si": 0.07, "share_of_its_oxygens_on_Hf": 0.73}}, "Si_O_Si_bridges": 44, "oxygens_on_one_Si": 8, "O_O_bonds": 0}, "structure_from_the_learned_potentials": {"cell_angstrom": [10.5, 10.5, 30.0], "elements": "Si O Si O O O O O O Si O O O O Si Si O Si O Si O O O O Si O Si Si O O Si O O Si Si Si O O O Si O Si O O O Si Si Si Si O O O O O O O O O O O Si Si O O Si O O Si O O O O Hf O O O O O O O O O O O Hf Hf Hf O Hf O O O O O Hf Hf O O Hf O Hf O O O Hf O O O O Hf Hf O O Hf O O O O Hf Hf O O Hf Hf O O Hf O O Hf O O O Hf Hf O O O Hf O Hf O Hf O O O Nb P Nb O O P O O O P Nb O O O O P O O O O O O O Nb O O", "tags": "1110101011001010111000011000011000001001101011011110011011100010000111001111212221121112122211122121222212112221222121112112111221111221122122221111111111111111111111111111", "positions_angstrom": [[4.856, 9.655, 11.392], [10.022, 1.299, 10.096], [2.392, 8.488, 11.483], [9.895, 1.526, 6.136], [10.087, 3.154, 11.896], [2.95, 8.216, 5.414], [3.883, 8.584, 12.172], [3.954, 6.67, 8.838], [8.231, 0.313, 15.262], [9.043, 2.398, 10.854], [7.539, 0.433, 5.367], [5.524, 9.154, 5.339], [1.508, 7.133, 11.622], [8.316, 4.594, 7.779], [7.68, 10.482, 11.529], [4.426, 3.384, 8.662], [3.041, 2.685, 12.541], [7.287, 4.395, 8.963], [1.897, 2.105, 10.494], [0.412, 2.685, 6.679], [1.203, 8.597, 7.325], [1.874, 0.763, 8.303], [1.94, 2.366, 6.262], [7.242, 5.774, 9.806], [8.084, 5.989, 11.156], [10.326, 4.081, 6.114], [7.068, 9.426, 5.809], [8.041, 10.284, 8.408], [0.317, 2.795, 8.308], [5.218, 8.883, 10.006], [1.524, 10.095, 13.785], [9.375, 7.399, 7.359], [2.1, 6.208, 6.908], [9.219, 7.242, 5.742], [4.06, 9.236, 6.068], [2.875, 1.327, 7.113], [7.87, 9.759, 17.76], [3.12, 4.274, 8.333], [8.546, 5.795, 5.417], [8.285, 8.245, 13.04], [6.206, 10.127, 12.103], [1.636, 7.568, 6.135], [7.681, 7.392, 11.792], [5.764, 4.244, 8.308], [8.071, 3.304, 9.918], [3.43, 2.028, 11.092], [8.265, 1.59, 6.244], [4.045, 8.287, 9.064], [0.488, 6.689, 10.418], [4.435, 2.958, 10.237], [7.673, 10.153, 9.946], [0.289, 7.352, 5.209], [3.415, 0.221, 6.069], [9.701, 5.868, 10.953], [2.671, 8.713, 9.879], [9.588, 9.929, 8.073], [7.521, 4.817, 12.159], [4.301, 2.91, 17.708], [1.167, 3.747, 14.443], [7.849, 1.303, 7.823], [10.303, 8.498, 8.123], [2.657, 5.803, 8.383], [1.392, 5.829, 9.399], [7.112, 9.356, 7.441], [8.732, 4.411, 6.235], [4.313, 8.902, 7.62], [8.168, 8.371, 5.208], [0.898, 1.655, 9.282], [0.859, 1.086, 13.686], [10.439, 8.021, 9.664], [4.19, 2.051, 7.759], [7.878, 3.098, 5.743], [5.961, 0.932, 20.426], [5.118, 0.637, 18.491], [0.716, 5.726, 21.118], [7.976, 0.749, 21.098], [0.748, 4.231, 24.792], [7.19, 8.458, 14.156], [4.25, 4.231, 24.792], [0.75, 9.48, 24.792], [9.502, 1.822, 22.782], [9.15, 4.124, 19.908], [5.951, 7.746, 16.85], [7.75, 9.479, 24.791], [4.783, 4.525, 19.172], [7.101, 9.208, 16.005], [6.226, 7.289, 20.661], [4.251, 9.48, 24.792], [1.556, 4.729, 19.522], [6.001, 9.797, 22.972], [5.998, 1.824, 22.782], [9.501, 9.797, 22.971], [0.152, 6.58, 18.787], [0.643, 6.158, 15.817], [10.407, 4.227, 16.178], [2.499, 8.329, 24.363], [4.247, 7.04, 24.73], [6.556, 5.34, 15.072], [9.501, 3.08, 24.364], [8.965, 1.618, 18.994], [4.25, 5.665, 23.262], [7.752, 4.23, 24.792], [7.752, 7.038, 24.732], [4.252, 1.79, 24.739], [9.346, 6.124, 20.501], [2.5, 4.549, 22.974], [6.515, 9.454, 20.329], [10.418, 8.956, 19.611], [9.501, 4.544, 22.97], [6.0, 3.08, 24.365], [9.501, 8.329, 24.363], [6.285, 2.837, 19.645], [0.75, 7.038, 24.736], [4.252, 0.418, 23.266], [2.494, 7.075, 22.778], [4.915, 5.677, 20.811], [0.751, 1.789, 24.738], [3.259, 3.538, 20.121], [3.889, 7.337, 17.77], [8.428, 9.668, 19.557], [2.502, 1.827, 22.784], [4.157, 0.701, 21.154], [9.702, 2.154, 20.752], [2.5, 3.082, 24.367], [0.664, 0.717, 21.1], [8.145, 7.639, 19.768], [2.405, 1.735, 20.676], [6.002, 4.547, 22.974], [6.001, 7.073, 22.78], [7.898, 3.299, 18.483], [7.569, 5.774, 21.258], [0.922, 3.127, 20.618], [9.637, 2.334, 15.802], [7.752, 0.415, 23.265], [0.75, 5.667, 23.262], [4.911, 7.773, 19.261], [8.409, 7.39, 16.234], [7.75, 1.788, 24.734], [0.752, 0.417, 23.265], [7.563, 2.522, 14.391], [7.752, 5.664, 23.263], [9.504, 7.072, 22.78], [6.0, 8.33, 24.362], [2.501, 9.801, 22.975], [1.561, 9.659, 12.226], [3.54, 0.893, 16.47], [1.158, 2.767, 12.98], [3.962, 1.46, 17.916], [10.194, 7.642, 15.506], [0.147, 8.552, 17.196], [9.561, 7.49, 13.682], [8.22, 1.773, 15.636], [2.694, 1.194, 18.732], [8.534, 4.656, 16.93], [3.075, 10.329, 14.334], [3.883, 10.094, 15.652], [7.682, 4.373, 13.968], [4.957, 5.571, 17.174], [2.131, 8.144, 18.631], [8.004, 1.544, 11.743], [0.821, 3.962, 17.838], [0.625, 8.069, 18.586], [0.778, 9.113, 14.765], [3.082, 5.677, 18.68], [9.314, 4.834, 14.352], [3.422, 8.835, 16.332], [5.362, 10.144, 15.385], [7.339, 2.136, 16.824], [6.83, 5.205, 18.637], [6.815, 6.027, 16.882], [8.774, 9.635, 12.343], [3.991, 0.53, 11.158]]}, "structure_after_r2SCAN": {"cell_angstrom": [10.5, 10.5, 30.0], "elements": "Si O Si O O O O O O Si O O O O Si Si O Si O Si O O O O Si O Si Si O O Si O O Si Si Si O O O Si O Si O O O Si Si Si Si O O O O O O O O O O O Si Si O O Si O O Si O O O O Hf O O O O O O O O O O O Hf Hf Hf O Hf O O O O O Hf Hf O O Hf O Hf O O O Hf O O O O Hf Hf O O Hf O O O O Hf Hf O O Hf Hf O O Hf O O Hf O O O Hf Hf O O O Hf O Hf O Hf O O O Nb P Nb O O P O O O P Nb O O O O P O O O O O O O Nb O O", "tags": "1110101011001010111000011000011000001001101011011110011011100010000111001111212221121112122211122121222212112221222121112112111221111221122122221111111111111111111111111111", "positions_angstrom": [[4.848, 9.675, 11.404], [10.036, 1.3, 10.101], [2.394, 8.506, 11.524], [9.895, 1.526, 6.136], [10.103, 3.148, 11.928], [2.95, 8.216, 5.414], [3.895, 8.587, 12.179], [3.954, 6.67, 8.838], [8.201, 0.305, 15.471], [9.065, 2.397, 10.884], [7.539, 0.433, 5.367], [5.524, 9.154, 5.339], [1.504, 7.151, 11.631], [8.316, 4.594, 7.779], [7.696, 10.461, 11.544], [4.426, 3.384, 8.662], [3.007, 2.712, 12.562], [7.299, 4.392, 8.985], [1.916, 2.119, 10.464], [0.412, 2.685, 6.679], [1.203, 8.597, 7.325], [1.874, 0.763, 8.303], [1.94, 2.366, 6.262], [7.256, 5.753, 9.857], [8.07, 5.962, 11.24], [10.326, 4.081, 6.114], [7.068, 9.426, 5.809], [8.041, 10.284, 8.408], [0.317, 2.795, 8.308], [5.204, 8.91, 10.004], [1.487, 10.092, 13.886], [9.375, 7.399, 7.359], [2.1, 6.208, 6.908], [9.219, 7.242, 5.742], [4.06, 9.236, 6.068], [2.875, 1.327, 7.113], [7.728, 9.76, 17.944], [3.12, 4.274, 8.333], [8.546, 5.795, 5.417], [8.218, 8.233, 13.149], [6.208, 10.135, 12.094], [1.636, 7.568, 6.135], [7.615, 7.334, 11.917], [5.764, 4.244, 8.308], [8.089, 3.288, 9.924], [3.413, 2.051, 11.121], [8.265, 1.59, 6.244], [4.034, 8.293, 9.076], [0.482, 6.704, 10.432], [4.429, 2.96, 10.239], [7.693, 10.144, 9.949], [0.289, 7.352, 5.209], [3.415, 0.221, 6.069], [9.691, 5.904, 10.982], [2.667, 8.722, 9.906], [9.588, 9.929, 8.073], [7.558, 4.753, 12.212], [4.146, 2.913, 17.874], [1.135, 3.744, 14.543], [7.849, 1.303, 7.823], [10.303, 8.498, 8.123], [2.657, 5.803, 8.383], [1.394, 5.844, 9.407], [7.112, 9.356, 7.441], [8.732, 4.411, 6.235], [4.313, 8.902, 7.62], [8.168, 8.371, 5.208], [0.903, 1.66, 9.287], [0.834, 1.089, 13.751], [10.445, 8.032, 9.659], [4.19, 2.051, 7.759], [7.878, 3.098, 5.743], [5.852, 0.967, 20.62], [4.975, 0.659, 18.693], [0.622, 5.759, 21.319], [7.871, 0.794, 21.304], [0.646, 4.273, 25.008], [7.131, 8.551, 14.25], [4.148, 4.273, 25.008], [0.647, 9.522, 25.008], [9.399, 1.864, 22.999], [9.058, 4.169, 20.096], [5.852, 7.727, 16.933], [7.648, 9.521, 25.008], [4.696, 4.524, 19.361], [7.02, 9.208, 16.166], [6.141, 7.323, 20.867], [4.149, 9.522, 25.008], [1.464, 4.775, 19.722], [5.898, 9.839, 23.188], [5.896, 1.866, 22.999], [9.399, 9.839, 23.188], [0.071, 6.636, 18.989], [0.54, 6.164, 15.943], [10.347, 4.236, 16.341], [2.397, 8.371, 24.579], [4.144, 7.082, 24.946], [6.534, 5.319, 15.183], [9.399, 3.122, 24.581], [8.87, 1.642, 19.208], [4.148, 5.707, 23.478], [7.65, 4.272, 25.009], [7.65, 7.08, 24.949], [4.149, 1.832, 24.955], [9.255, 6.18, 20.719], [2.398, 4.591, 23.19], [6.414, 9.499, 20.518], [10.333, 9.036, 19.726], [9.399, 4.586, 23.186], [5.898, 3.122, 24.582], [9.399, 8.371, 24.58], [6.2, 2.866, 19.796], [0.648, 7.08, 24.952], [4.149, 0.46, 23.483], [2.392, 7.117, 22.995], [4.853, 5.7, 20.964], [0.649, 1.831, 24.954], [3.174, 3.572, 20.323], [3.811, 7.336, 17.933], [8.332, 9.728, 19.738], [2.4, 1.869, 23.0], [4.062, 0.754, 21.363], [9.605, 2.197, 20.978], [2.398, 3.124, 24.583], [0.558, 0.769, 21.31], [8.073, 7.701, 19.994], [2.305, 1.777, 20.898], [5.899, 4.589, 23.19], [5.899, 7.115, 22.996], [7.84, 3.329, 18.672], [7.478, 5.82, 21.462], [0.828, 3.168, 20.799], [9.605, 2.337, 15.954], [7.649, 0.457, 23.481], [0.648, 5.709, 23.479], [4.887, 7.758, 19.376], [8.327, 7.432, 16.358], [7.648, 1.83, 24.95], [0.65, 0.459, 23.482], [7.535, 2.483, 14.525], [7.65, 5.706, 23.479], [9.401, 7.114, 22.997], [5.898, 8.372, 24.578], [2.399, 9.843, 23.191], [1.582, 9.652, 12.32], [3.381, 0.855, 16.677], [1.138, 2.778, 13.08], [3.813, 1.468, 18.117], [10.116, 7.668, 15.646], [0.099, 8.556, 17.324], [9.462, 7.459, 13.818], [8.187, 1.775, 15.804], [2.549, 1.223, 18.94], [8.496, 4.672, 17.097], [3.02, 10.329, 14.483], [3.784, 10.094, 15.833], [7.611, 4.326, 14.054], [4.889, 5.551, 17.31], [2.06, 8.18, 18.792], [8.031, 1.521, 11.758], [0.731, 4.017, 18.015], [0.551, 8.112, 18.742], [0.693, 9.12, 14.832], [3.012, 5.693, 18.848], [9.236, 4.763, 14.473], [3.328, 8.804, 16.451], [5.27, 10.178, 15.603], [7.306, 2.174, 16.977], [6.769, 5.236, 18.786], [6.722, 6.01, 17.016], [8.748, 9.575, 12.367], [3.976, 0.549, 11.192]]}, "run_times": ["melt and quench of 2 cells with the learned potential PET-MAD, 64 runs (172 atoms): 2,159 to 6,848 s each on 4 vCPUs (AMD EPYC, Intel Xeon).", "r²SCAN relaxation, 127 runs (172 atoms): 137 to 785 s each on 16 vCPUs (AMD EPYC, Intel Xeon).", "HSE06 single point, 4 runs (172 atoms): 536 to 922 s each on 16 vCPUs (AMD EPYC, Intel Xeon)."]}